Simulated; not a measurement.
{"material": "amorphous Ta₅₀Ti₄₀Bi₁₀ oxide", "nominal_atomic_percent": {"Bi": 3.12, "O": 68.75, "Ta": 15.62, "Ti": 12.5}, "how_its_cells_were_made": "The learned potential PET-MAD-S 1.6 cooled 6 melts of about 96 atoms (starting temperature 3700 to 4400 K) at 81 to 96 K/ps, with its pressure corrected to DFT's, to 45% of their starting temperature, and then to 300 K in a few ps. VASP, in r²SCAN+rVV10 without spin, then relaxed each glass's atoms and volume at 0 K. Springs kept the hot anions from pairing. So fast a quench leaves more disorder than a real glass has, and the composition may really crystallise or unmix.", "cell": "Number 2 of 6. One cell's values scatter about the glass's.", "atoms_in_the_cell": {"Bi": 3, "O": 66, "Ta": 15, "Ti": 12}, "structure": {"method": "A learned potential's quench, last relaxed in r²SCAN+rVV10 by our DFT code.", "cubic_cell_side_angstrom": 10.78, "positions_angstrom": {"Bi": [[6.31, 9.75, 10.52], [4.48, 7.5, 3.54], [10.14, 0.07, 0.82]], "O": [[5.82, 9.27, 1.97], [10.56, 8.51, 0.53], [1.65, 9.04, 6.75], [7.35, 4.33, 0.89], [3.89, 7.44, 7.35], [3.3, 2.53, 9.72], [3.67, 0.14, 6.49], [3.03, 0.09, 3.64], [0.87, 3.98, 8.9], [7.81, 10.73, 3.37], [0.93, 0.13, 5.04], [9.05, 4.66, 3.5], [2.52, 2.31, 1.56], [9.03, 0.21, 5.75], [8.3, 3.64, 9.24], [10.23, 2.72, 7.03], [8.97, 6.26, 5.24], [7.38, 1.16, 10.64], [5.21, 4.78, 5.13], [9.99, 3.97, 0.85], [10.34, 6.13, 10.11], [5.29, 7.82, 9.97], [9.2, 7.23, 2.77], [10.74, 0.36, 7.89], [2.21, 7.18, 0.0], [4.01, 0.16, 0.58], [7.96, 1.32, 7.8], [5.68, 3.6, 9.67], [5.23, 9.83, 4.44], [5.48, 1.29, 2.53], [2.81, 9.13, 9.27], [8.3, 9.54, 9.25], [0.92, 7.09, 2.56], [3.15, 3.18, 4.04], [4.49, 4.18, 1.41], [0.69, 6.65, 5.23], [0.05, 1.46, 2.53], [8.32, 2.2, 2.03], [3.48, 5.46, 9.37], [6.69, 3.57, 3.56], [9.69, 8.71, 6.42], [6.65, 6.58, 6.0], [8.1, 8.96, 0.83], [6.84, 1.38, 5.19], [2.74, 5.28, 6.22], [2.28, 2.53, 7.04], [1.55, 6.72, 8.24], [6.57, 6.07, 3.1], [2.03, 4.63, 0.59], [5.41, 1.0, 8.76], [3.25, 8.71, 2.16], [7.66, 8.52, 4.41], [3.26, 5.76, 3.06], [10.06, 9.76, 2.9], [1.46, 10.35, 0.85], [0.73, 4.43, 3.13], [4.79, 2.77, 6.91], [0.59, 1.7, 10.23], [10.6, 8.84, 8.83], [2.96, 8.2, 4.93], [7.99, 6.56, 10.64], [2.26, 0.67, 8.77], [7.27, 9.36, 6.85], [8.59, 7.12, 8.2], [7.72, 3.84, 6.06], [9.46, 2.22, 4.42]], "Ta": [[0.85, 2.18, 8.21], [2.57, 4.17, 2.46], [10.43, 6.14, 3.73], [6.95, 2.17, 9.24], [8.61, 2.2, 6.2], [6.92, 10.15, 5.14], [2.38, 1.18, 0.12], [1.31, 5.54, 9.82], [3.79, 3.83, 5.7], [9.15, 7.93, 10.04], [4.41, 10.48, 2.39], [7.25, 5.26, 4.83], [9.84, 3.15, 2.51], [3.68, 7.47, 9.2], [2.14, 7.09, 6.43]], "Ti": [[10.23, 0.4, 4.16], [7.04, 1.7, 3.29], [1.53, 8.25, 1.33], [9.21, 9.98, 7.55], [6.18, 4.58, 2.13], [1.3, 9.73, 8.37], [2.65, 10.1, 5.24], [8.21, 7.52, 6.53], [4.12, 4.02, 10.34], [3.9, 1.4, 7.79], [8.39, 8.83, 2.71], [8.72, 4.84, 10.51]]}}, "density": {"method": "The volume that VASP's r²SCAN+rVV10 gave after the learned potential's quench.", "known_error": "It was 4% from the measured density (root mean square) in 45 oxide glasses and dense films.", "g_per_cm3": 6.59}, "thermal_conductivity": {"method": "Calculated by the harmonic theory of Allen and Feldman, in r²SCAN+rVV10 without spin, by our plane-wave PAW DFT code. That relaxed the cell's atoms again at its volume, to 0.003 eV/Å, and found its force constants by perturbation theory, at 500 eV and Γ. They were interpolated to 4×4×4 wavevectors, with the long-ranged forces of the Born charges. A mode's diffusivity sums its couplings to the others by the heat flux, and we gave that sum's delta function a Gaussian's standard deviation of 1.2 meV, which is four spacings of the lower half of the modes. The modes have Bose–Einstein statistics, and the structure is frozen at every temperature. Anharmonicity, the long free paths of sound waves, any electrons' heat and a film's interfaces are left out.", "known_error": "It usually reads low, and it failed its check on films. For about 55 bulk oxide glasses at room temperature, it gave a median 0.8 of the measured value, and 0.65 to 1.1 for eight in ten. About a quarter of those were measured as diffusivities, which we multiplied by our own heat capacities. For 19 oxide and nitride films the median was 0.8 too, but that range was 0.5 to 1.6, and it predicted the changes between one laboratory's films no better than assuming none. In–Zn and In–Ga–Zn oxides read 0.45 to 0.75, and no oxide of Hf or Zr could be checked. Other temperatures are nearly unchecked, and the cold values can be much lower still, as Si₃N₄'s was at 100 K.", "cautions": ["Some of these results are doubtful; see the notes after them."], "at_300_k_w_per_m_k": 0.738, "along_x_y_and_z_at_300_k_w_per_m_k": [0.716, 0.761, 0.736], "by_temperature_w_per_m_k": {"100 K": 0.359, "150 K": 0.5, "200 K": 0.603, "250 K": 0.68, "300 K": 0.738, "400 K": 0.813, "500 K": 0.857, "600 K": 0.884}, "notes_on_the_results": {"cautions": ["In this cell, some interpolated modes away from Γ are imaginary, and are left out."]}}, "dielectric_response": {"method": "Perturbation theory in r²SCAN+rVV10 by our DFT code, on a shifted 2×2×2 mesh, with the ions' part from the harmonic modes at Γ. One soft mode can dominate that part in a cell.", "known_error": "These weren't themselves checked against measurements. In 356 oxide cells both constants were a median 2% above those of a method in VASP, whose static constant erred by about 25% against measured oxides. That one was 1.6 to 1.8 times too high for five of nine films with much La or Zr, and only 0.4 to 0.6 of the four highest measured constants, those of Nb₂O₅, SrTa₂O₆, LaLuO₃ and a bismuth borate.", "electronic_dielectric_constant": 4.85, "static_dielectric_constant": 23.0, "mean_born_charges_e": {"Bi": 4.72, "O": -2.57, "Ta": 6.42, "Ti": 4.93}}, "run_times": ["r²SCAN+rVV10 relaxation, perturbation theory with a field and Allen–Feldman sums in our DFT code (96 atoms): 554 s on 16 vCPUs (AMD EPYC)."]}